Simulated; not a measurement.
{"material": "amorphous Ti₅₇Si₂₉Ta₁₄ oxide", "nominal_atomic_percent": {"O": 67.43, "Si": 9.45, "Ta": 4.56, "Ti": 18.57}, "how_its_cells_were_made": "The learned potential PET-MAD-S 1.6 cooled 6 melts of about 100 atoms (starting temperature 3500 to 4200 K) at 78 to 91 K/ps, with its pressure corrected to DFT's, to 45% of their starting temperature, and then to 300 K in a few ps. VASP, in r²SCAN+rVV10 without spin, then relaxed each glass's atoms and volume at 0 K. Springs kept the hot anions from pairing. So fast a quench leaves more disorder than a real glass has, and the composition may really crystallise or unmix.", "cell": "Number 5 of 6. One cell's values scatter about the glass's.", "atoms_in_the_cell": {"O": 66, "Si": 10, "Ta": 4, "Ti": 18}, "structure": {"method": "A learned potential's quench, last relaxed in r²SCAN+rVV10 by our DFT code.", "cubic_cell_side_angstrom": 10.953, "positions_angstrom": {"O": [[5.11, 7.48, 4.04], [10.63, 8.87, 8.25], [6.27, 3.99, 9.61], [4.13, 6.3, 1.51], [0.9, 5.33, 6.12], [2.77, 4.5, 2.76], [6.19, 6.63, 7.24], [1.83, 8.0, 1.88], [6.69, 5.62, 1.07], [7.46, 1.67, 10.78], [9.2, 5.65, 0.06], [9.98, 10.56, 6.37], [3.58, 5.98, 7.63], [2.55, 7.14, 4.45], [9.87, 8.2, 1.78], [9.73, 3.09, 10.41], [10.6, 1.15, 8.83], [0.28, 10.88, 0.44], [1.44, 10.53, 7.96], [1.66, 7.78, 7.19], [5.34, 9.4, 5.96], [8.52, 0.55, 3.2], [9.54, 1.67, 5.17], [6.01, 0.66, 1.69], [4.88, 1.42, 10.37], [7.07, 8.28, 1.83], [4.33, 9.09, 0.9], [1.93, 1.28, 3.6], [7.01, 4.24, 6.72], [9.85, 3.6, 7.0], [7.28, 2.78, 3.47], [8.19, 5.59, 8.6], [8.25, 1.91, 8.15], [8.13, 6.07, 3.29], [6.71, 9.75, 10.63], [10.68, 6.36, 9.05], [5.61, 4.86, 3.48], [5.71, 3.25, 1.13], [0.18, 8.25, 4.96], [0.44, 4.49, 0.92], [9.9, 4.04, 4.28], [2.2, 2.0, 1.06], [4.59, 8.35, 8.21], [5.18, 6.37, 9.73], [4.72, 1.31, 4.12], [8.74, 6.16, 6.13], [3.45, 4.3, 10.83], [3.24, 0.91, 6.37], [4.88, 10.8, 8.27], [7.09, 9.39, 8.06], [6.0, 9.94, 3.42], [2.5, 7.06, 10.08], [5.26, 2.29, 7.84], [0.8, 10.07, 2.78], [0.8, 8.8, 10.36], [10.61, 2.0, 2.24], [2.87, 1.58, 8.79], [3.56, 9.64, 3.95], [8.86, 3.82, 1.83], [0.94, 1.92, 6.8], [8.5, 7.89, 9.79], [8.49, 8.97, 4.32], [9.02, 10.44, 9.72], [3.63, 5.07, 5.25], [7.11, 0.44, 5.35], [1.69, 10.08, 5.35]], "Si": [[9.81, 4.25, 0.57], [6.0, 1.79, 0.51], [2.09, 1.01, 7.48], [9.14, 6.42, 9.6], [7.53, 5.74, 7.11], [7.81, 9.33, 9.53], [5.05, 9.05, 4.39], [4.46, 1.28, 8.83], [4.86, 6.77, 8.19], [5.52, 9.51, 7.57]], "Ta": [[4.06, 5.85, 3.63], [5.32, 4.93, 0.01], [9.19, 2.46, 3.43], [2.19, 3.84, 1.16]], "Ti": [[0.36, 9.07, 1.23], [5.98, 9.65, 1.35], [2.45, 6.2, 6.16], [7.19, 4.72, 2.57], [8.42, 7.85, 2.9], [8.71, 10.71, 4.91], [0.04, 10.32, 9.37], [10.12, 1.8, 6.99], [3.22, 7.64, 0.7], [6.79, 3.13, 8.1], [10.11, 4.92, 5.83], [1.01, 0.9, 2.01], [3.12, 0.48, 4.62], [0.42, 9.29, 6.49], [8.97, 1.54, 9.79], [6.39, 0.97, 3.7], [1.64, 8.76, 4.0], [1.1, 7.53, 8.95]]}}, "density": {"method": "The volume that VASP's r²SCAN+rVV10 gave after the learned potential's quench.", "known_error": "It was 4% from the measured density (root mean square) in 45 oxide glasses and dense films.", "g_per_cm3": 3.69}, "thermal_conductivity": {"method": "Calculated by the harmonic theory of Allen and Feldman, in r²SCAN+rVV10 without spin, by our plane-wave PAW DFT code. That relaxed the cell's atoms again at its volume, to 0.003 eV/Å, and found its force constants by perturbation theory, at 500 eV and Γ. They were interpolated to 4×4×4 wavevectors, with the long-ranged forces of the Born charges. A mode's diffusivity sums its couplings to the others by the heat flux, and we gave that sum's delta function a Gaussian's standard deviation of 1.3 meV, which is four spacings of the lower half of the modes. The modes have Bose–Einstein statistics, and the structure is frozen at every temperature. Anharmonicity, the long free paths of sound waves, any electrons' heat and a film's interfaces are left out.", "known_error": "It usually reads low, and it failed its check on films. For about 55 bulk oxide glasses at room temperature, it gave a median 0.8 of the measured value, and 0.65 to 1.1 for eight in ten. About a quarter of those were measured as diffusivities, which we multiplied by our own heat capacities. For 19 oxide and nitride films the median was 0.8 too, but that range was 0.5 to 1.6, and it predicted the changes between one laboratory's films no better than assuming none. In–Zn and In–Ga–Zn oxides read 0.45 to 0.75, and no oxide of Hf or Zr could be checked. Other temperatures are nearly unchecked, and the cold values can be much lower still, as Si₃N₄'s was at 100 K.", "at_300_k_w_per_m_k": 0.849, "along_x_y_and_z_at_300_k_w_per_m_k": [0.977, 0.767, 0.803], "by_temperature_w_per_m_k": {"100 K": 0.422, "150 K": 0.583, "200 K": 0.699, "250 K": 0.785, "300 K": 0.849, "400 K": 0.937, "500 K": 0.99, "600 K": 1.02}}, "dielectric_response": {"method": "Perturbation theory in r²SCAN+rVV10 by our DFT code, on a shifted 2×2×2 mesh, with the ions' part from the harmonic modes at Γ. One soft mode can dominate that part in a cell.", "known_error": "These weren't themselves checked against measurements. In 356 oxide cells both constants were a median 2% above those of a method in VASP, whose static constant erred by about 25% against measured oxides. That one was 1.6 to 1.8 times too high for five of nine films with much La or Zr, and only 0.4 to 0.6 of the four highest measured constants, those of Nb₂O₅, SrTa₂O₆, LaLuO₃ and a bismuth borate.", "electronic_dielectric_constant": 3.79, "static_dielectric_constant": 12.3, "mean_born_charges_e": {"O": -2.21, "Si": 3.75, "Ta": 5.9, "Ti": 4.72}}, "run_times": ["r²SCAN+rVV10 relaxation, perturbation theory with a field and Allen–Feldman sums in our DFT code (98 atoms): 522 s on 16 vCPUs (AMD EPYC)."]}